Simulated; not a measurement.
{"formula": "La6IrAg5", "space_group": "Cmmm", "property": "orbital make-up of the electronic states", "method": {"name": "r²SCAN, with Löwdin's projections of the states", "program": "our DFT code", "known_error": "In our tests on 61 crystals, our DFT code and VASP agreed within 0.05 eV on a centre and 1 point on a share nine times in ten, but another choice of orbitals often changes a share by 10 to 60% of itself, and typically moves a centre by 0.1 eV, or by 0.3 for an early metal's d and 0.7 for a metal's p."}, "notes": ["Our DFT code projects the states on free atoms' orbitals, made orthogonal by Löwdin's method, and our own script averages over energy, so counts and shares are approximate.", "A shell's centre is the mean energy of the middle 80% of its filled states, over all its element's atoms, and its marks are the means around their 10% and 90% points. Its count includes its share of the bonds, so a formally empty shell has one too.", "Energies are from the Fermi level, and states are counted down to −12 eV, or −17 for La 5d. A shell may have gaps between its marks, so its centre is a mean and needn't be a level. Weight in a distant band can pull a mark far out, and the centre too.", "Densities of states are of both spins, and are converged to about 5%, except beside narrow peaks and in dips. Those at the Fermi level are averaged over about 0.1 eV, so beside a steep edge they take in its tail.", "The rest of the states lies in shells that aren't named, such as most elements' outer s, or in no orbital, as between the atoms. Most metals' empty p shells aren't projected on, so their neighbours' counts and shares take in part of that weight.", "The d shell of La is wide enough to take in part of the neighbours' states, so its weight in the filled states and at the Fermi level can be too high.", "The f shell of La is empty in the free atom, so its count is mixed in from other states, and its weight in the filled states and at the Fermi level depends much on the projection.", "These states are calculated without spin–orbit coupling, which would split Ir 5d."], "structure": {"cell": {"a": 5.283, "b": 16.036, "c": 7.596}, "sites": [["La", "4k", 0, 0, 0.2293], ["La", "8n", 0, 0.3461, 0.2407], ["Ir", "2b", 0.5, 0, 0], ["Ag", "2c", 0.5, 0, 0.5], ["Ag", "4i", 0, 0.1853, 0], ["Ag", "4j", 0, 0.1712, 0.5]], "relaxed_in": "r²SCAN", "starting_structure": "a calculated one from the Alexandria database"}, "values": {"filled_shells": {"La 5d": {"electrons_per_atom": 2.3, "centre_eV": -1.89, "lower_mark_eV": -4.7, "upper_mark_eV": -0.2}, "La 4f": {"electrons_per_atom": 0.2, "centre_eV": -1.72, "lower_mark_eV": -4.9, "upper_mark_eV": -0.1}, "Ir 5d": {"electrons_per_atom": 8.0, "centre_eV": -2.51, "lower_mark_eV": -3.1, "upper_mark_eV": -1.8}, "Ag 4d": {"electrons_per_atom": 9.7, "centre_eV": -5.08, "lower_mark_eV": -5.4, "upper_mark_eV": -4.7}}, "states_at_the_fermi_level_per_eV_per_atom": 0.87, "mean_states_per_eV_per_atom_in_ranges_from_the_fermi_level": {"−1.5 to 0 eV": 0.54, "−0.3 to 0 eV": 0.89, "0 to 0.3 eV": 0.84, "0 to 1.5 eV": 1.13}, "shares_at_the_fermi_level_percent": {"La 5d": 64, "La 4f": 7, "Ag 4d": 3, "Ir 5d": 3, "the rest": 23}, "states_at_the_fermi_level_per_eV_per_atom_of_its_element": {"La 5d": 1.11, "La 4f": 0.13, "Ir 5d": 0.29, "Ag 4d": 0.072}}, "ground_state": {"method": "r²SCAN", "program": "our DFT code", "energy_above_hull_meV_per_atom": 24, "magnetic_order": "none"}, "notes_on_the_results": {"notes": ["Within 1.5 eV of the Fermi level the density of states, per eV and atom and averaged over about 0.1 eV, is highest (1.87) at the upper end of that range. Within 1.5 eV of the Fermi level it is lowest (0.14) at the lower end of that range."]}, "run_times": {"this_property": ["Our DFT code, r²SCAN single point with density of states (12 atoms, 245 k-points, 1,521-point k-mesh for the density of states): 65 s on 16 vCPUs (AMD EPYC)."]}}